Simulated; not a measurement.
{"material": "amorphous Al₄₆Si₃₈Hf₁₆ oxide", "nominal_atomic_percent": {"Al": 16.61, "Hf": 5.78, "O": 63.9, "Si": 13.72}, "how_its_cells_were_made": "The learned potential PET-MAD-S 1.6 cooled 6 melts of about 99 atoms (starting temperature 3800 to 4300 K) at 83 to 94 K/ps, with its pressure corrected to DFT's, to 45% of their starting temperature, and then to 300 K in a few ps. VASP, in r²SCAN+rVV10 without spin, then relaxed each glass's atoms and volume at 0 K. Springs kept the hot anions from pairing. So fast a quench leaves more disorder than a real glass has, and the composition may really crystallise or unmix.", "cell": "Number 5 of 6. One cell's values scatter about the glass's.", "atoms_in_the_cell": {"Al": 16, "Hf": 6, "O": 62, "Si": 13}, "structure": {"method": "A learned potential's quench, last relaxed in r²SCAN+rVV10 by our DFT code.", "cubic_cell_side_angstrom": 10.603, "positions_angstrom": {"Al": [[8.19, 1.76, 6.79], [7.79, 0.55, 10.13], [3.11, 0.45, 6.36], [7.2, 6.37, 9.08], [10.59, 10.08, 0.88], [7.94, 7.84, 3.65], [1.98, 8.96, 4.19], [2.63, 4.75, 9.91], [5.66, 1.08, 8.17], [8.06, 3.37, 9.77], [0.06, 7.54, 1.79], [0.2, 3.44, 8.44], [3.44, 2.51, 0.96], [8.25, 5.73, 1.5], [1.6, 5.01, 5.47], [5.31, 2.33, 5.53]], "Hf": [[6.68, 6.76, 5.97], [5.55, 8.98, 10.46], [9.91, 7.45, 6.76], [1.69, 7.95, 9.3], [9.62, 10.19, 4.44], [10.41, 0.3, 8.22]], "O": [[9.44, 10.49, 10.09], [1.89, 3.31, 0.59], [8.3, 3.85, 3.05], [10.17, 9.5, 2.5], [0.31, 6.01, 6.05], [8.5, 8.01, 5.32], [9.07, 0.2, 6.51], [6.39, 1.36, 6.6], [6.23, 7.37, 3.87], [8.02, 6.78, 7.57], [8.3, 3.01, 5.62], [3.64, 9.22, 9.88], [2.48, 6.44, 10.25], [3.67, 1.19, 10.45], [1.66, 4.24, 8.59], [8.17, 1.89, 8.61], [5.48, 0.24, 2.97], [6.05, 3.31, 4.35], [8.41, 4.15, 0.77], [1.46, 0.91, 6.64], [7.98, 1.37, 2.73], [1.45, 3.31, 5.56], [8.43, 6.52, 10.33], [0.41, 8.95, 5.03], [6.54, 5.93, 1.74], [3.95, 0.47, 7.95], [10.07, 2.48, 1.59], [1.82, 5.19, 3.74], [10.54, 5.92, 0.82], [0.19, 2.11, 9.6], [6.72, 4.65, 9.43], [2.99, 9.44, 5.8], [2.57, 7.66, 7.55], [10.59, 8.98, 7.86], [6.42, 10.46, 9.18], [3.15, 5.47, 6.21], [1.18, 0.73, 0.97], [7.74, 9.61, 3.51], [4.24, 3.07, 6.67], [10.55, 1.32, 4.52], [5.24, 8.24, 1.63], [9.49, 4.44, 9.13], [1.59, 7.63, 2.75], [4.04, 6.19, 2.7], [7.07, 10.15, 0.95], [4.26, 3.97, 0.26], [0.53, 8.5, 0.35], [3.66, 2.03, 2.57], [0.05, 6.71, 8.79], [7.67, 5.46, 4.85], [2.85, 10.15, 3.26], [4.16, 4.8, 8.65], [1.63, 10.37, 9.05], [8.99, 7.05, 2.48], [7.66, 2.08, 0.41], [5.96, 7.46, 9.45], [5.03, 7.83, 6.38], [10.21, 2.38, 7.13], [4.09, 1.11, 5.0], [2.92, 7.44, 4.7], [5.76, 5.21, 6.76], [5.58, 2.49, 9.12]], "Si": [[4.26, 4.64, 6.98], [5.23, 3.96, 9.55], [3.15, 0.11, 9.42], [7.02, 0.08, 2.51], [9.91, 5.88, 9.94], [3.45, 7.91, 6.24], [8.47, 2.75, 1.81], [3.96, 0.69, 3.36], [2.61, 6.48, 3.35], [0.67, 2.19, 0.57], [7.56, 3.89, 4.5], [0.59, 2.04, 5.8], [5.49, 6.89, 2.46]]}}, "density": {"method": "The volume that VASP's r²SCAN+rVV10 gave after the learned potential's quench.", "known_error": "It was 4% from the measured density (root mean square) in 45 oxide glasses and dense films.", "g_per_cm3": 3.98}, "thermal_conductivity": {"method": "Calculated by the harmonic theory of Allen and Feldman, in r²SCAN+rVV10 without spin, by our plane-wave PAW DFT code. That relaxed the cell's atoms again at its volume, to 0.003 eV/Å, and found its force constants by perturbation theory, at 500 eV and Γ. They were interpolated to 4×4×4 wavevectors, with the long-ranged forces of the Born charges. A mode's diffusivity sums its couplings to the others by the heat flux, and we gave that sum's delta function a Gaussian's standard deviation of 1.5 meV, which is four spacings of the lower half of the modes. The modes have Bose–Einstein statistics, and the structure is frozen at every temperature. Anharmonicity, the long free paths of sound waves, any electrons' heat and a film's interfaces are left out.", "known_error": "It usually reads low, and it failed its check on films. For about 55 bulk oxide glasses at room temperature, it gave a median 0.8 of the measured value, and 0.65 to 1.1 for eight in ten. About a quarter of those were measured as diffusivities, which we multiplied by our own heat capacities. For 19 oxide and nitride films the median was 0.8 too, but that range was 0.5 to 1.6, and it predicted the changes between one laboratory's films no better than assuming none. In–Zn and In–Ga–Zn oxides read 0.45 to 0.75, and no oxide of Hf or Zr could be checked. Other temperatures are nearly unchecked, and the cold values can be much lower still, as Si₃N₄'s was at 100 K.", "at_300_k_w_per_m_k": 0.925, "along_x_y_and_z_at_300_k_w_per_m_k": [0.994, 0.882, 0.898], "by_temperature_w_per_m_k": {"100 K": 0.428, "150 K": 0.612, "200 K": 0.748, "250 K": 0.849, "300 K": 0.925, "400 K": 1.03, "500 K": 1.09, "600 K": 1.13}}, "dielectric_response": {"method": "Perturbation theory in r²SCAN+rVV10 by our DFT code, on a shifted 2×2×2 mesh, with the ions' part from the harmonic modes at Γ. One soft mode can dominate that part in a cell.", "known_error": "These weren't themselves checked against measurements. In 356 oxide cells both constants were a median 2% above those of a method in VASP, whose static constant erred by about 25% against measured oxides. That one was 1.6 to 1.8 times too high for five of nine films with much La or Zr, and only 0.4 to 0.6 of the four highest measured constants, those of Nb₂O₅, SrTa₂O₆, LaLuO₃ and a bismuth borate.", "electronic_dielectric_constant": 2.82, "static_dielectric_constant": 10.1, "mean_born_charges_e": {"Al": 2.83, "Hf": 4.47, "O": -1.86, "Si": 3.32}}, "run_times": ["r²SCAN+rVV10 relaxation, perturbation theory with a field and Allen–Feldman sums in our DFT code (97 atoms): 557 s on 16 vCPUs (Intel Xeon)."]}